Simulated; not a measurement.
{"formula": "Cs3Mn2Br7", "space_group": "I4/mmm", "property": "magnetic ordering temperature, exchange couplings and magnons", "method": {"name": "r²SCAN+U+rVV10 (U = 1.7 eV on Mn) fit to collinear orders' energies, with a classical Monte Carlo", "program": "The DFT code and UppASD 6.0.2", "known_error": "On oxides and fluorides with a U it was mostly too low, and came within a quarter of the measured ordering temperature for 7 of 9 in our first test but only 1 of 11 in a second, where it gave 0.1 to 2 times the measured one, and it was far too high for a ferromagnetic iodide."}, "notes": ["The couplings are from the energies of collinear orders, with the relaxed crystal held. 13 runs were made, in cells of up to 24 atoms. The k-meshes have 15 to 25 points.", "The Curie–Weiss temperature is much rougher than an ordering temperature, and can have the wrong sign where couplings compete.", "A coupling's neighbours are the number of such pairs that an atom of its first site has, on average.", "With the same couplings, quantum spins S would have mean-field and Curie–Weiss temperatures (S + 1)/S times as large as these classical ones.", "With a U the couplings and magnons may still be too strong. Classical spins order too low, which can hide that in the temperature.", "The remaining notes are on the crystal's structure and ground state.", "In our tests on five chlorides and bromides, the gap in r²SCAN with a U was up to 1.5 eV too narrow.", "r²SCAN+U+rVV10 can choose the wrong magnetic order, or give one to a crystal that really has none."], "caution": "Some of these results are doubtful; see the notes after them.", "values": {"neel_temperature_K": 42, "mean_field_temperature_K": 86, "curie_weiss_temperature_K": -118, "model_keeps_the_order": true, "magnon_bandwidth_meV": 8.8, "fastest_magnon_speed_km_per_s": 4.8, "mean_spins_with_what_they_induce_μB": {"Mn": 5.0}, "chief_couplings": [{"pair": "Mn–Mn", "distance_Å": 5.38, "neighbours": 4, "spins": "opposed", "J_meV": -5.56}, {"pair": "Mn–Mn", "distance_Å": 5.48, "neighbours": 1, "spins": "opposed", "J_meV": -4.14}, {"pair": "Mn–Mn", "distance_Å": 7.61, "neighbours": 4, "spins": "parallel", "J_meV": -0.42}, {"pair": "Mn–Mn", "distance_Å": 7.68, "neighbours": 4, "spins": "parallel", "J_meV": -0.59}]}, "structure": {"cell": {"a": 5.381, "c": 28.224}, "sites": [["Cs", "2a", 0, 0, 0], ["Cs", "4e", 0, 0, 0.1817], ["Mn", "4e", 0, 0, 0.4029], ["Br", "2b", 0, 0, 0.5], ["Br", "4e", 0, 0, 0.309], ["Br", "8g", 0, 0.5, 0.0935]], "relaxed_in": "r²SCAN+U+rVV10 (U = 1.7 eV on Mn)", "starting_structure": "a calculated one from the Alexandria database"}, "ground_state": {"method": "r²SCAN+U+rVV10", "program": "dft", "energy_above_hull_meV_per_atom": 14, "magnetic_order": "antiferromagnetic"}, "notes_on_the_results": {"notes": ["They are fitted to E = −Σ J e·e over pairs of unit vectors, so a positive J favours parallel spins. There are 6 couplings, out to 9.4 Å, which take in those of longer bonds. Of the couplings, 2 are too small to tell from none, and taken as none. The fit misses the energies by 0.10 meV per spin, where those energies span 26 meV per spin.", "All of one atom's couplings add up to: Mn +22.3 meV. In such a sum each counts as positive where it favours this order. In the model, parallel spins lie 26 meV per spin above this order, with the structure held.", "In the model this order is stable against every small turn, so no spiral, canting or other order lies lower.", "In one direction its order has next to no stiffness, since its layers or chains are hardly coupled or since couplings cancel, and a lone layer or chain of such spins never quite orders. So the Monte Carlo's figure is only an estimate: the temperature at which the order spreads across the finite sample that was simulated, or across one of its layers. Whether and where the real crystal orders would depend on its anisotropy and on quantum fluctuations, which are left out.", "The magnons are from linear spin-wave theory without anisotropy. The long waves' speed in the slowest direction couldn't be settled."]}, "run_times": {"this_property": ["r²SCAN+U+rVV10 single point, 11 runs (24 atoms, spin-polarised): from 7 s to 21 s (both of those: 15 k-points) on 16 vCPUs (Intel Xeon), summing to 2.6 min.", "r²SCAN+U+rVV10 single point, 2 runs (12 atoms, 25 k-points, spin-polarised): 11 to 17 s each on 4 vCPUs (Intel Xeon).", "UppASD, classical Heisenberg Monte Carlo temperature scan with the model's ground state and spin waves (4 spins and 26 couplings per cell, supercells of some thousands of spins): 46 s on 16 vCPUs (AMD EPYC).", "Together these used 56 vCPU-minutes."]}}